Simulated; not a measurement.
{"formula": "C18H9Cl3N6O3", "space_group": "P-1", "property": "relaxed structure and formation energy", "method": {"name": "r²SCAN+rVV10", "program": "dft", "known_error": "On molecular and organic crystals with hydrogen in our tests, none with a Hubbard U, it put 14 formation energies 0.1 eV per atom below their measured enthalpies, and made volumes 5% too small, on average. Its competing phases and elements may have used any of our builds. Put on one zero, their energies agreed within 0.13 meV per atom in nine of ten, but about one magnetic run in fifty ended in another state."}, "notes": ["The hull is built from a list of measured and predicted phases of these elements, in the same method. Most of those were relaxed by a learned potential and then loosely by DFT, which in a few left the potential's cell as it was.", "The formation energy leaves out zero-point energy, which matters with so much hydrogen.", "The cohesive energy is relative to free atoms, and not to free molecules.", "An organic compound can lie far above the hull and still keep, since its bonds change only over high barriers.", "The groups are judged by their atoms' distances, and leave out bonds to metals.", "A label such as C1 counts that element's sites, in the structure's order.", "The formation energy is relative to graphite, H₂ molecules, O₂ molecules, N₂ molecules and Cl₂ molecules.", "Our list of phases has no other structure of this formula, so none was compared.", "In a crystal of molecules, the gap in r²SCAN+rVV10 was typically 35 to 45% narrower than by G₀W₀ in our tests."], "values": {"formation_energy_eV_per_atom": -0.06, "energy_above_hull_meV_per_atom": 356, "cohesive_energy_eV_per_atom": 5.22, "band_gap_eV": 3.2, "gap_is_direct": false, "least_direct_gap_eV": 3.23, "density_g_per_cm3": 1.67, "volume_Å3_per_atom": 11.8, "magnetic_order": "none", "covalent_groups_of_non_metals_per_formula_unit": {"C18H9Cl3N6O3": 1}, "dimensions_of_bonding": 0, "is_polar": false, "nearest_neighbours_Å": {"C–H": 1.08, "C–N": 1.32, "C–O": 1.35, "C–C": 1.38, "C–Cl": 1.73}, "neighbours": {"C1, C10 and C17": "1 N at 1.32 Å, 1 O at 1.35 Å and 1 C at 1.40 Å", "C2, C5, C7, C12, C16 and C18": "1 H at 1.08 to 1.09 Å, 1 N at 1.32 to 1.34 Å and 1 C at 1.38 to 1.40 Å (N–C–C 119 to 120°)", "C3, C9 and C13": "1 H at 1.08 Å and 2 C at 1.38 to 1.39 Å (C–C–C 117 to 118°)", "C4, C8 and C14": "1 O at 1.39 Å and 2 C at 1.38 to 1.39 Å", "C6, C11 and C15": "1 N at 1.32 Å, 1 C at 1.38 to 1.39 Å (N–C–C 123 to 124°) and 1 Cl at 1.73 to 1.75 Å", "H1, H2, H3, H4, H5, H6, H7, H8 and H9": "1 C at 1.08 to 1.09 Å", "O1, O2 and O3": "2 C at 1.35 to 1.39 Å (119 to 122° apart)", "N1, N2, N3, N4, N5 and N6": "2 C at 1.32 to 1.34 Å (116 to 119° apart)", "Cl1, Cl2 and Cl3": "1 C at 1.73 to 1.75 Å"}, "lowest_mixture_of_other_formulas": [{"formula": "C", "share_of_atoms": 0.417}, {"formula": "NH4Cl", "space_group": "P-43m", "share_of_atoms": 0.346, "formation_energy_eV_per_atom": -0.706, "structure_is_from": "the Materials Project"}, {"formula": "CO2", "space_group": "Pa-3", "share_of_atoms": 0.115, "formation_energy_eV_per_atom": -1.384, "structure_is_from": "the Materials Project"}, {"formula": "N2", "space_group": "P4_2/mnm", "share_of_atoms": 0.096, "formation_energy_eV_per_atom": -0.047, "structure_is_from": "the Materials Project"}, {"formula": "C2Cl6", "space_group": "Pnma", "share_of_atoms": 0.026, "formation_energy_eV_per_atom": -0.301, "structure_is_from": "the Materials Project"}], "energy_above_that_mixture_meV_per_atom": 356}, "structure": {"cell": {"a": 9.573, "b": 10.386, "c": 10.846, "alpha": 73.29, "beta": 67.72, "gamma": 69.59}, "sites": [["C", "2i", 0.0013, 0.3254, 0.0999], ["C", "2i", 0.0177, 0.511, 0.2162], ["C", "2i", 0.0942, 0.1012, 0.8714], ["C", "2i", 0.1022, 0.1325, 0.9842], ["C", "2i", 0.131, 0.6062, 0.8058], ["C", "2i", 0.1464, 0.4402, 0.1234], ["C", "2i", 0.1938, 0.9692, 0.4968], ["C", "2i", 0.1992, 0.9813, 0.8255], ["C", "2i", 0.2125, 0.0501, 0.0489], ["C", "2i", 0.2311, 0.0027, 0.5948], ["C", "2i", 0.228, 0.6897, 0.3646], ["C", "2i", 0.3138, 0.1279, 0.3371], ["C", "2i", 0.3109, 0.895, 0.8865], ["C", "2i", 0.316, 0.9326, 0.9969], ["C", "2i", 0.3497, 0.157, 0.4372], ["C", "2i", 0.3456, 0.6115, 0.422], ["C", "2i", 0.3982, 0.772, 0.1769], ["C", "2i", 0.4782, 0.3058, 0.7699], ["H", "2i", 0.0019, 0.1628, 0.8269], ["H", "2i", 0.0265, 0.5859, 0.2627], ["H", "2i", 0.1282, 0.893, 0.5248], ["H", "2i", 0.2438, 0.6265, 0.7786], ["H", "2i", 0.2146, 0.0711, 0.1402], ["H", "2i", 0.323, 0.5461, 0.5215], ["H", "2i", 0.347, 0.1807, 0.2328], ["H", "2i", 0.3585, 0.3028, 0.8276], ["H", "2i", 0.3889, 0.7996, 0.8513], ["O", "2i", 0.0195, 0.759, 0.9617], ["O", "2i", 0.1828, 0.9366, 0.7234], ["O", "2i", 0.4351, 0.8498, 0.0518], ["N", "2i", 0.1208, 0.5138, 0.7495], ["N", "2i", 0.1401, 0.3482, 0.0648], ["N", "2i", 0.236, 0.0323, 0.3691], ["N", "2i", 0.2515, 0.7685, 0.2432], ["N", "2i", 0.3107, 0.0946, 0.565], ["N", "2i", 0.4936, 0.6141, 0.3512], ["Cl", "2i", 0.0349, 0.6852, 0.4568], ["Cl", "2i", 0.3259, 0.4757, 0.0774], ["Cl", "2i", 0.4465, 0.284, 0.3974]], "relaxed_in": "r²SCAN+rVV10", "before_relaxation": {"source": "a measured one from the Crystallography Open Database", "space_group": "P-1", "cell": {"a": 9.68, "b": 10.658, "c": 11.039, "alpha": 72.77, "beta": 68.31, "gamma": 69.34}, "sites": [["C", "2i", 0.0097, 0.3191, 0.0952], ["C", "2i", 0.0239, 0.4929, 0.2147], ["C", "2i", 0.0996, 0.0992, 0.8735], ["C", "2i", 0.1076, 0.1298, 0.9832], ["C", "2i", 0.1181, 0.6218, 0.8084], ["C", "2i", 0.1484, 0.432, 0.1203], ["C", "2i", 0.194, 0.9688, 0.5089], ["C", "2i", 0.2025, 0.9832, 0.8307], ["C", "2i", 0.2156, 0.0492, 0.0488], ["C", "2i", 0.2308, 0.0047, 0.6025], ["C", "2i", 0.2348, 0.6888, 0.3581], ["C", "2i", 0.307, 0.1226, 0.3501], ["C", "2i", 0.3125, 0.8988, 0.8919], ["C", "2i", 0.3169, 0.9348, 0.9998], ["C", "2i", 0.3414, 0.1549, 0.4447], ["C", "2i", 0.3493, 0.6156, 0.4159], ["C", "2i", 0.3995, 0.7756, 0.1787], ["C", "2i", 0.4809, 0.2979, 0.7663], ["H", "2i", 0.0268, 0.1553, 0.8301], ["H", "2i", 0.0338, 0.5541, 0.2539], ["H", "2i", 0.1415, 0.9025, 0.5357], ["H", "2i", 0.2104, 0.644, 0.7853], ["H", "2i", 0.2196, 0.0713, 0.1226], ["H", "2i", 0.3264, 0.5614, 0.5], ["H", "2i", 0.3358, 0.1674, 0.2623], ["H", "2i", 0.3812, 0.2906, 0.8133], ["H", "2i", 0.3812, 0.8202, 0.8614], ["O", "2i", 0.0122, 0.7613, 0.9672], ["O", "2i", 0.1867, 0.9386, 0.7294], ["O", "2i", 0.4362, 0.8541, 0.0557], ["N", "2i", 0.1102, 0.5347, 0.7495], ["N", "2i", 0.1437, 0.345, 0.0589], ["N", "2i", 0.2331, 0.0283, 0.3819], ["N", "2i", 0.2569, 0.7687, 0.2387], ["N", "2i", 0.3057, 0.0966, 0.5719], ["N", "2i", 0.4938, 0.622, 0.3517], ["Cl", "2i", 0.0466, 0.6797, 0.4421], ["Cl", "2i", 0.3217, 0.4715, 0.0738], ["Cl", "2i", 0.4355, 0.2799, 0.401]]}}, "measured": ["Measured at 298 K: a = 9.680 Å, b = 10.658 Å, c = 11.039 Å, α = 72.77°, β = 68.31° and γ = 69.34° (Acta Crystallographica E, 2008; COD 2217041). The relaxed volume is 5.3% smaller. In the measured cell, the relaxed fractional coordinates put every atom but H within 0.21 Å of its measured place, and every H within 0.36 Å. A measured place of H is often rough, above all where it was found with X-rays, which hardly see H and put it too near the atom that it is bonded to."], "notes_on_the_results": {"notes": ["DFT reaches this structure both by itself and after a learned potential has taken the relaxation's first steps. No distortion of lower symmetry was looked for, except any that an order of spins or orbitals brings, so the crystal may be unstable against one.", "Its volume ends 5% smaller than in the measured structure from which it began. The calculation leaves out thermal and zero-point expansion.", "The strongest bonds, judged by their lengths, form separate C₁₈H₉O₃N₆Cl₃ groups, and the shortest contact between those is H–H at 2.40 Å. Between atoms other than H it is O–O at 2.95 Å.", "No moments survive from a start with parallel spins.", "The band gap is indirect, from the zone-boundary point k = (0.5, 0, 0.5) to the zone-boundary point k = (0.5, 0.5, 0.5). The least direct gap lies at a point near k = (0.33, 0, 0.42). Here k is in the reciprocal axes of the conventional cell."]}, "run_times": {"relaxation_and_ground_state": ["The learned potential PET-MAD, first guess at the structure, which DFT may not use (78 atoms): 79 s on 4 vCPUs (AMD EPYC).", "r²SCAN+rVV10 single point, 2 runs (78 atoms, 12 k-points, spin-polarised): 14 to 27 s each on 16 vCPUs.", "r²SCAN+rVV10 relaxation, 5 runs (78 atoms): from 13 s (12 k-points, 2 steps) to 56 s (8 k-points, 11 steps) on 16 vCPUs, summing to 3.3 min.", "r²SCAN+rVV10 single point with band energies, 2 runs (78 atoms, 12 k-points): 34 s (bands at 45 k-points) and 75 s (bands at 69 k-points) on 16 vCPUs (Intel Xeon).", "Together these used 98 vCPU-minutes."]}}